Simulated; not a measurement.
{"material": "amorphous SiO₂/largely crystalline HfO₂ with an oxide layer of 75% Al and 25% Po", "family": "dipole layers between amorphous silica and largely crystalline hafnia", "design": {"dopant": "Po", "codopant": "Al", "share": 75}, "added_cations_1e14_per_cm2": {"Al": 5.44, "Po": 1.81}, "method": "Learned potentials made this structure. NEP89 quenched the two films, and PET-MAD relaxed them, and then, with every mass set to 25 u, melted the middle of the stack at 5000 K, held it at 3200 K for 4.5 ps, cooled it to 1400 K in 9 ps and then to 100 K, and relaxed it. r²SCAN at 500 eV (PAW, Γ point, dipole correction) then relaxed it for up to 12 steps, towards 0.12 eV/Å. Atoms tagged 0 stayed where the potentials put them, and those tagged 2 moved as one body. The undoped stacks' and crystalline oxides' values were calculated beforehand in the DFT code, with the same PAW files. A threshold shift is the vacuum step of a blank, which is the same stack with a layer of HfO₂, less this stack's.", "check_against_measurements": "This method missed its check: for six elements, differences between mean shifts were 0.32 V off, where 0.25 was allowed and predicting no change gives 0.44. That supports a large change's direction, and not its size. The other quantities are unchecked. Measured with Al alone, in other stacks: +40 mV for each 10¹⁴/cm² (Suarez-Segovia et al., IEEE Electron Device Letters), and +0.12 V for 0.56 nm of its oxide (Zheng et al., IEEE Transactions on Electron Devices, 2022). No measured shift was compared for Po.", "limits": "There is no silicon channel, gate metal or fixed charge, and the layer was put at the interface by hand. The potentials have no explicit long-range electrostatics. PET-MAD's energies favour large dipoles more than r²SCAN's do, so it probably exaggerates differences between layers. The slab's free faces can set its gap. The melt's height is fixed by an assumed volume for each oxide, which the added thickness mostly repeats.", "note": "This is one small glass. Its step scatters from glass to glass by 0.6 to 1.2 V, depending on the layer, so only the mean of many is a prediction. A state's shares are as the DFT code divides it among the atoms, and another division would give other shares.", "zero_of_the_shifts": "The blank only adds HfO₂ to HfO₂, which should shift nothing, yet its vacuum step lies 0.26 ± 0.05 V from that of the stack with no layer, for an unknown cause. So the zero of these shifts is unsure by about that much, and those from the blank were mostly more negative than the measured ones.", "threshold_shift_of_all_cells_V": {"mean": -0.368, "standard_error": 0.079, "cells": 126, "mean_from_the_stack_with_no_layer": -0.106}, "r2SCAN": {"vacuum_step_hafnia_less_silica_eV": -0.241, "slab_gap_eV": 1.725, "highest_filled_state_shares": {"O": 0.94, "Si": 0.0, "Hf": 0.04, "Al": 0.01, "Po": 0.0}, "lowest_empty_state_shares": {"O": 0.49, "Si": 0.02, "Hf": 0.0, "Al": 0.01, "Po": 0.48}, "threshold_shift_V": -2.144, "largest_force_left_eV_per_angstrom": 0.47, "dopants": {"Al": {"effective_coordination_number": 3.99, "oxygen_bond_angstrom": 1.773, "share_of_its_oxygens_on_Si": 0.59, "share_of_its_oxygens_on_Hf": 0.41}, "Po": {"effective_coordination_number": 3.45, "oxygen_bond_angstrom": 2.05, "share_of_its_oxygens_on_Si": 0.86, "share_of_its_oxygens_on_Hf": 0.0}}, "Si_O_Si_bridges": 38, "oxygens_on_one_Si": 20, "O_O_bonds": 0}, "structure_from_the_learned_potentials": {"cell_angstrom": [10.5, 10.5, 29.0], "elements": "O Si Si Si O O O Si O O O Si Si O Si O Si Si Si O Si O O Si O O O Si Si O O O O O Si O O Si O O Si O O O O Si O O Si O O O O Si O Si O O O Si Si O O Si O O O O O O O O Hf O O Hf O O O O Hf O O Hf Hf O Hf O O O Hf O Hf O O O O O Hf O Hf O O O Hf O O Hf O O Hf Hf O O Hf O O O O Hf Hf O O O O Hf O Hf O O Hf O O O Hf O O O Hf O Hf O O Hf O O Al O O O O O Po Al Al Po Al Al O O O Al O O O", "tags": "111000111110010001101110010110011100010110000011001010110000011100100001212122111212211222111112212121112212111121222211221111222212112222221121111111111111111111111", "positions_angstrom": [[2.524, 3.984, 12.316], [4.208, 3.832, 11.795], [6.318, 7.462, 9.389], [1.159, 3.825, 6.167], [6.919, 7.622, 6.183], [6.469, 1.469, 6.404], [10.154, 3.999, 10.023], [9.624, 2.602, 10.828], [8.622, 0.786, 14.849], [7.823, 10.241, 11.18], [2.832, 6.829, 12.41], [8.874, 3.632, 6.493], [10.361, 4.846, 8.668], [2.472, 7.373, 15.056], [3.841, 4.795, 5.971], [1.033, 4.197, 7.754], [7.846, 0.888, 7.082], [7.324, 0.95, 10.196], [4.677, 10.054, 10.102], [4.77, 3.497, 5.572], [6.13, 6.366, 12.25], [10.105, 1.167, 10.217], [7.63, 0.826, 17.698], [8.081, 8.376, 7.067], [1.217, 0.791, 8.404], [7.259, 5.737, 13.2], [1.856, 8.238, 7.585], [2.028, 7.719, 13.594], [0.544, 10.498, 9.616], [8.982, 2.022, 6.786], [10.392, 9.069, 9.036], [4.932, 5.269, 12.086], [5.443, 8.636, 10.037], [5.746, 7.883, 12.809], [2.26, 1.358, 7.301], [3.602, 4.779, 7.57], [3.718, 9.927, 8.794], [10.266, 3.773, 15.755], [2.317, 4.683, 5.379], [7.994, 2.372, 10.711], [3.313, 3.255, 16.41], [7.567, 8.204, 8.626], [1.594, 2.268, 6.152], [10.159, 4.002, 5.541], [4.715, 6.122, 5.649], [6.066, 3.047, 6.455], [2.266, 9.252, 13.275], [5.711, 0.818, 10.112], [0.318, 7.854, 8.06], [0.245, 6.421, 8.834], [1.409, 9.914, 10.828], [8.157, 9.908, 6.526], [0.189, 5.095, 16.573], [4.162, 3.597, 8.512], [10.314, 2.93, 12.219], [6.107, 9.075, 13.951], [7.372, 3.883, 5.931], [3.384, 2.216, 8.114], [7.768, 0.681, 8.667], [3.17, 9.232, 7.418], [5.41, 7.195, 6.659], [4.05, 3.816, 10.126], [6.751, 6.586, 10.695], [2.368, 10.347, 12.093], [5.585, 6.609, 8.174], [2.811, 0.039, 6.525], [3.83, 10.224, 11.435], [9.612, 7.793, 6.939], [8.996, 4.578, 7.815], [4.389, 8.449, 6.727], [5.712, 3.369, 8.027], [7.863, 8.903, 13.874], [4.136, 0.003, 23.193], [1.735, 8.648, 19.854], [5.608, 0.004, 21.808], [8.218, 0.162, 19.48], [2.844, 8.761, 23.565], [8.129, 7.002, 21.613], [9.94, 10.235, 18.519], [1.89, 10.498, 17.927], [5.692, 1.491, 18.065], [8.132, 3.503, 21.614], [7.364, 8.836, 19.953], [4.136, 3.504, 23.195], [6.72, 5.256, 22.099], [9.292, 5.399, 19.832], [0.309, 5.564, 18.506], [5.604, 7.005, 21.805], [0.037, 1.753, 23.616], [0.037, 8.755, 23.618], [7.819, 2.1, 15.939], [6.878, 6.861, 17.891], [8.494, 3.493, 19.557], [6.232, 5.512, 15.892], [1.756, 5.272, 19.913], [2.883, 0.005, 21.607], [5.284, 8.752, 23.621], [9.475, 1.721, 19.848], [9.388, 3.503, 23.196], [5.889, 1.442, 16.063], [1.47, 5.258, 22.094], [3.028, 4.771, 16.028], [6.904, 1.752, 19.962], [9.786, 7.436, 18.472], [1.474, 1.756, 22.092], [0.352, 7.007, 21.803], [9.998, 2.357, 16.595], [6.724, 1.754, 22.101], [6.59, 3.038, 14.448], [4.242, 1.762, 19.671], [0.466, 1.625, 18.356], [8.065, 7.009, 19.475], [5.608, 3.505, 21.808], [1.704, 1.832, 19.981], [1.472, 8.756, 22.091], [0.357, 0.006, 21.802], [0.035, 5.255, 23.618], [5.282, 5.255, 23.621], [10.367, 3.602, 18.723], [3.123, 3.354, 19.462], [9.386, 7.004, 23.195], [8.134, 10.498, 21.615], [10.134, 9.764, 13.078], [6.856, 5.217, 19.907], [4.243, 5.149, 19.421], [3.302, 10.31, 19.442], [2.881, 3.506, 21.611], [9.391, 0.002, 23.194], [8.095, 5.256, 23.569], [8.097, 1.756, 23.57], [0.644, 8.862, 17.751], [2.841, 5.26, 23.565], [4.298, 8.571, 19.833], [7.27, 3.534, 17.876], [6.722, 8.754, 22.098], [2.877, 7.014, 21.609], [0.356, 3.506, 21.803], [2.845, 1.757, 23.564], [4.133, 7.006, 23.194], [5.285, 1.754, 23.621], [3.214, 7.041, 19.495], [1.867, 7.001, 17.778], [8.095, 8.754, 23.571], [5.835, 5.015, 18.096], [0.852, 3.468, 14.612], [3.645, 2.336, 15.159], [1.311, 2.728, 13.146], [2.204, 2.834, 17.598], [0.506, 7.1, 13.117], [4.723, 2.594, 12.599], [5.839, 8.497, 15.408], [8.717, 4.019, 15.233], [8.833, 8.719, 12.043], [5.885, 7.177, 16.452], [9.405, 9.804, 14.734], [1.318, 5.655, 11.78], [5.204, 1.834, 14.311], [2.894, 6.414, 16.414], [10.378, 9.069, 15.94], [4.735, 10.346, 18.082], [4.384, 6.772, 17.335], [7.152, 4.683, 14.612], [4.584, 3.337, 17.574], [2.013, 1.258, 12.688], [5.621, 0.07, 13.72]]}, "structure_after_r2SCAN": {"cell_angstrom": [10.5, 10.5, 29.0], "elements": "O Si Si Si O O O Si O O O Si Si O Si O Si Si Si O Si O O Si O O O Si Si O O O O O Si O O Si O O Si O O O O Si O O Si O O O O Si O Si O O O Si Si O O Si O O O O O O O O Hf O O Hf O O O O Hf O O Hf Hf O Hf O O O Hf O Hf O O O O O Hf O Hf O O O Hf O O Hf O O Hf Hf O O Hf O O O O Hf Hf O O O O Hf O Hf O O Hf O O O Hf O O O Hf O Hf O O Hf O O Al O O O O O Po Al Al Po Al Al O O O Al O O O", "tags": "111000111110010001101110010110011100010110000011001010110000011100100001212122111212211222111112212121112212111121222211221111222212112222221121111111111111111111111", "positions_angstrom": [[2.434, 3.83, 12.147], [4.098, 3.879, 11.739], [6.303, 7.475, 9.362], [1.159, 3.825, 6.167], [6.919, 7.622, 6.183], [6.469, 1.469, 6.404], [10.132, 3.978, 10.027], [9.626, 2.549, 10.798], [8.596, 0.831, 14.618], [7.774, 10.205, 11.132], [2.392, 6.388, 12.652], [8.874, 3.632, 6.493], [10.361, 4.846, 8.668], [2.365, 7.524, 15.095], [3.841, 4.795, 5.971], [1.033, 4.197, 7.754], [7.846, 0.888, 7.082], [7.307, 0.948, 10.19], [4.681, 10.067, 10.089], [4.77, 3.497, 5.572], [6.054, 6.384, 12.166], [10.044, 1.127, 10.142], [7.647, 0.893, 17.426], [8.081, 8.376, 7.067], [1.217, 0.791, 8.404], [7.269, 5.792, 13.037], [1.856, 8.238, 7.585], [1.769, 7.582, 13.64], [0.529, 10.492, 9.584], [8.982, 2.022, 6.786], [10.392, 9.069, 9.036], [4.824, 5.322, 12.083], [5.453, 8.656, 10.011], [5.688, 7.905, 12.7], [2.26, 1.358, 7.301], [3.602, 4.779, 7.57], [3.718, 9.927, 8.794], [10.244, 3.955, 15.526], [2.317, 4.683, 5.379], [7.991, 2.352, 10.735], [3.311, 3.332, 16.202], [7.567, 8.204, 8.626], [1.594, 2.268, 6.152], [10.159, 4.002, 5.541], [4.715, 6.122, 5.649], [6.066, 3.047, 6.455], [2.211, 8.967, 13.031], [5.692, 0.842, 10.076], [0.318, 7.854, 8.06], [0.245, 6.421, 8.834], [1.438, 9.951, 10.758], [8.157, 9.908, 6.526], [0.216, 5.261, 16.299], [4.162, 3.597, 8.512], [10.419, 2.746, 12.174], [6.068, 9.127, 13.804], [7.372, 3.883, 5.931], [3.384, 2.216, 8.114], [7.768, 0.681, 8.667], [3.17, 9.232, 7.418], [5.41, 7.195, 6.659], [4.052, 3.875, 10.084], [6.709, 6.566, 10.634], [2.369, 10.215, 12.06], [5.585, 6.609, 8.174], [2.811, 0.039, 6.525], [3.841, 10.21, 11.422], [9.612, 7.793, 6.939], [8.996, 4.578, 7.815], [4.389, 8.449, 6.727], [5.712, 3.369, 8.027], [7.818, 8.922, 13.715], [4.108, 0.029, 22.936], [1.733, 8.709, 19.592], [5.58, 0.03, 21.552], [8.232, 0.199, 19.229], [2.815, 8.787, 23.309], [8.1, 7.028, 21.357], [9.945, 10.283, 18.253], [1.888, 10.554, 17.667], [5.673, 1.52, 17.839], [8.103, 3.529, 21.358], [7.381, 8.869, 19.671], [4.108, 3.53, 22.939], [6.692, 5.282, 21.843], [9.296, 5.408, 19.622], [0.29, 5.591, 18.301], [5.575, 7.031, 21.549], [0.009, 1.779, 23.36], [0.008, 8.781, 23.362], [7.796, 2.152, 15.707], [6.923, 6.876, 17.633], [8.454, 3.527, 19.306], [6.167, 5.572, 15.654], [1.73, 5.233, 19.666], [2.854, 0.031, 21.351], [5.256, 8.778, 23.364], [9.476, 1.773, 19.581], [9.36, 3.529, 22.94], [5.86, 1.512, 15.82], [1.441, 5.284, 21.837], [3.031, 4.836, 15.759], [6.897, 1.781, 19.683], [9.803, 7.47, 18.259], [1.445, 1.782, 21.836], [0.324, 7.033, 21.546], [10.208, 2.437, 16.115], [6.695, 1.78, 21.844], [6.586, 3.097, 14.224], [4.229, 1.803, 19.414], [0.464, 1.68, 18.09], [8.083, 7.043, 19.24], [5.58, 3.531, 21.552], [1.669, 1.887, 19.7], [1.444, 8.782, 21.835], [0.329, 0.032, 21.546], [0.006, 5.281, 23.362], [5.253, 5.281, 23.365], [10.234, 3.638, 18.305], [3.116, 3.409, 19.26], [9.358, 7.03, 22.939], [8.106, 10.524, 21.359], [10.089, 9.754, 12.869], [6.854, 5.236, 19.641], [4.24, 5.173, 19.191], [3.283, 10.35, 19.2], [2.852, 3.532, 21.355], [9.362, 0.028, 22.938], [8.066, 5.282, 23.313], [8.069, 1.782, 23.314], [0.664, 8.9, 17.531], [2.812, 5.286, 23.308], [4.295, 8.623, 19.58], [7.271, 3.578, 17.576], [6.693, 8.78, 21.842], [2.848, 7.04, 21.353], [0.327, 3.532, 21.547], [2.816, 1.783, 23.308], [4.105, 7.032, 22.937], [5.256, 1.78, 23.365], [3.228, 7.078, 19.302], [1.869, 6.988, 17.645], [8.066, 8.78, 23.315], [5.836, 5.056, 17.864], [0.822, 3.944, 14.174], [3.525, 2.403, 14.913], [1.494, 2.587, 13.082], [2.193, 2.94, 17.373], [0.174, 7.069, 13.418], [4.694, 2.621, 12.467], [5.805, 8.58, 15.27], [8.717, 4.138, 14.986], [8.775, 8.684, 11.942], [5.875, 7.228, 16.261], [9.392, 9.854, 14.54], [0.748, 5.261, 12.454], [5.175, 1.879, 14.113], [2.894, 6.441, 16.293], [10.375, 9.13, 15.729], [4.71, 10.393, 17.814], [4.4, 6.792, 17.161], [7.109, 4.74, 14.43], [4.591, 3.382, 17.304], [2.021, 1.017, 12.882], [5.593, 0.116, 13.537]]}, "run_times": ["melt and quench of 2 cells with the learned potential PET-MAD, 64 runs (165 atoms): 3,810 to 7,407 s each on 4 vCPUs (AMD EPYC).", "r²SCAN relaxation, 127 runs (165 atoms): 298 to 1,766 s each on 16 vCPUs (AMD EPYC, Intel Xeon).", "HSE06 single point, 4 runs (165 atoms): 636 to 881 s each on 16 vCPUs (AMD EPYC, Intel Xeon)."]}